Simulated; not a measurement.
{"formula": "CrXeF6", "space_group": "P2_1/c", "property": "electric field gradients and quadrupole couplings", "method": {"name": "r²SCAN+U+rVV10 (U = 1 eV on Cr)", "program": "dft", "known_error": "In our tests on 74 crystals, none a known magnet or with a U, 83 quadrupole couplings lay typically 10% from the measured ones, but small ones can be far off, and in four salts with nearly degenerate d orbitals Fe's Mössbauer splittings were mostly 1.6 to 3 times too large."}, "notes": ["The gradients are for atoms at rest. Vzz is the tensor's principal value of largest size. A coupling is the size of eQVzz/h, for the isotope's tabulated quadrupole moment Q (Stone, IAEA, INDC(NDS)-0833, 2021). A site's number counts its element's sites in the structure's order.", "Spin–orbit coupling is left out, which can move the gradients at and beside Xe. In our tests it moved some heavy elements' by next to nothing, and Bi's in Bi₂Se₃ by over half.", "The gradients are those of the magnetic state, whose order, uneven filling of the orbitals or slight distortion can give a site a gradient or an asymmetry that the structure's symmetry forbids. Where it makes a site's atoms differ, the largest is given. An NQR line leaves out the hyperfine field of that order, which would split it.", "The remaining notes are on the crystal's structure and ground state.", "In our tests on five chlorides and bromides, the gap in r²SCAN with a U was up to 1.5 eV too narrow. We have tested no fluoride, whose gap may be several eV too narrow.", "r²SCAN+U+rVV10 can choose the wrong magnetic order, or give one to a crystal that really has none."], "caution": "Some of these results are doubtful; see the notes after them.", "values": {"sites": {"Cr": {"Vzz_1e21_V_per_m2": 7.78, "asymmetry": 0.32, "Vzz_axis": "towards a neighbouring F", "isotope": "53Cr", "quadrupole_coupling_size_MHz": 28.2, "highest_NQR_line_MHz": 14.3}, "Xe": {"Vzz_1e21_V_per_m2": 251, "asymmetry": 0.02, "isotope": "131Xe", "quadrupole_coupling_size_MHz": 691, "highest_NQR_line_MHz": 346}, "F1": {"Vzz_1e21_V_per_m2": 13.8, "asymmetry": 0.33}, "F2": {"Vzz_1e21_V_per_m2": 9.81, "asymmetry": 0.78}, "F3": {"Vzz_1e21_V_per_m2": 10.0, "asymmetry": 0.74}, "F4": {"Vzz_1e21_V_per_m2": 10.3, "asymmetry": 0.91}, "F5": {"Vzz_1e21_V_per_m2": 16.5, "asymmetry": 0.42}, "F6": {"Vzz_1e21_V_per_m2": 29.9, "asymmetry": 0.03}}}, "structure": {"cell": {"a": 7.339, "b": 7.192, "c": 12.325, "beta": 126.73}, "sites": [["Cr", "4e", 0.0119, 0.0942, 0.259], ["Xe", "4e", 0.3801, 0.6544, 0.6126], ["F", "4e", 0.0316, 0.1524, 0.8104], ["F", "4e", 0.1037, 0.1553, 0.1602], ["F", "4e", 0.1593, 0.549, 0.1887], ["F", "4e", 0.2715, 0.0475, 0.4087], ["F", "4e", 0.2953, 0.6488, 0.4147], ["F", "4e", 0.4744, 0.6508, 0.7973]], "relaxed_in": "r²SCAN+U+rVV10 (U = 1 eV on Cr)", "starting_structure": "a measured one from the Crystallography Open Database"}, "ground_state": {"method": "r²SCAN+U+rVV10", "program": "dft", "energy_above_hull_meV_per_atom": 4, "magnetic_order": "antiferromagnetic"}, "notes_on_the_results": {"notes": ["By Löwdin's projections, Cr's d orbitals hold 3.95 electrons, and dxy + dx²−y² − (dxz + dyz)/2 − dz² is +0.25, with z along the axis of Vzz. These counts move charge from anions to cations, so they compare only between sites with like neighbours, and to about 0.03 electron. A positive imbalance makes Vzz more positive, but uneven p orbitals, which aren't counted, often outweigh it.", "Where the asymmetry is near 1, Vzz's sign and axis say little.", "The remaining notes are on the crystal's structure and ground state.", "Its volume ends 5% smaller than in the measured structure from which it began. The calculation leaves out thermal and zero-point expansion.", "The electrons with a U may settle in several states, and this is the lowest that a search found in this cell."]}, "run_times": {"this_property": ["r²SCAN+U+rVV10 single point with electric field gradients (32 atoms, 72 k-points, spin-polarised): 1.8 min on 16 vCPUs (AMD EPYC).", "r²SCAN+U+rVV10 single point (32 atoms, 72 k-points, spin-polarised): 2.5 min on 16 vCPUs (AMD EPYC).", "Together these used 70 vCPU-minutes."]}}